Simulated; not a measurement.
{"formula": "LaPdAuGa2", "space_group": "P4/nmm", "property": "electric field gradients and quadrupole couplings", "method": {"name": "r²SCAN", "program": "our DFT code", "known_error": "These runs use's own PAW data, which differ from the ground state's."}, "notes": ["The gradients are for atoms at rest. Vzz is the tensor's principal value of largest size. A coupling is the size of eQVzz/h, for the isotope's tabulated quadrupole moment Q (Stone, IAEA, INDC(NDS)-0833, 2021). A site's number counts its element's sites in the structure's order.", "Spin–orbit coupling is left out, which can move the gradients at and beside Au. In our tests it moved some heavy elements' by next to nothing, and Bi's in Bi₂Se₃ by over half."], "caution": "Some of these results are doubtful; see the notes after them.", "structure": {"origin_choice": 2, "cell": {"a": 4.436, "c": 10.279}, "sites": [["La", "2c", 0.25, 0.25, 0.2498], ["Pd", "2a", 0.75, 0.25, 0], ["Au", "2c", 0.25, 0.25, 0.6356], ["Ga", "2b", 0.75, 0.25, 0.5], ["Ga", "2c", 0.25, 0.25, 0.884]], "relaxed_in": "r²SCAN", "starting_structure": "a calculated one from the Open Quantum Materials Database"}, "values": {"sites": {"La": {"Vzz_1e21_V_per_m2": 4.18, "asymmetry": 0.0, "isotope": "139La", "quadrupole_coupling_size_MHz": 20.8, "highest_NQR_line_MHz": 4.46}, "Pd": {"Vzz_1e21_V_per_m2": 5.32, "asymmetry": 0.0, "isotope": "105Pd", "quadrupole_coupling_size_MHz": 85.0, "highest_NQR_line_MHz": 25.5}, "Au": {"Vzz_1e21_V_per_m2": 2.61, "asymmetry": 0.0, "Vzz_axis": "along c (towards a neighbouring Ga)", "isotope": "197Au", "quadrupole_coupling_size_MHz": 34.6, "highest_NQR_line_MHz": 17.3}, "Ga1": {"Vzz_1e21_V_per_m2": -4.86, "asymmetry": 0.0, "isotope": "69Ga", "quadrupole_coupling_size_MHz": 20.1, "highest_NQR_line_MHz": 10.0}, "Ga2": {"Vzz_1e21_V_per_m2": -1.02, "asymmetry": 0.0, "isotope": "69Ga", "quadrupole_coupling_size_MHz": 4.24, "highest_NQR_line_MHz": 2.12}}}, "ground_state": {"method": "r²SCAN", "program": "our DFT code", "energy_above_hull_meV_per_atom": 0, "magnetic_order": "none"}, "notes_on_the_results": {"notes": ["By Löwdin's projections in our DFT code, Au's d orbitals hold 9.51 electrons, and dxy + dx²−y² − (dxz + dyz)/2 − dz² is −0.02, with z along the axis of Vzz. These counts move charge from anions to cations, so they compare only between sites with like neighbours, and to about 0.03 electron. A positive imbalance makes Vzz more positive, but uneven p orbitals, which aren't counted, often outweigh it.", "The gradient at Pd is what is left of large parts that cancel. In our repeats of gradients over 0.3 × 10²¹ V/m² that passed our other checks, our DFT code's and VASP's sizes differed by over a quarter at 3 of 36 sites of Pd.", "The gradient at Au is less sure than the known error says. Those of linear gold(I) were 11 to 38% too small, and those of square-planar gold(III) up to 1.9 mm/s off, most of all where the measured one is near zero.", "At La, Pd, Ga1 and Ga2, a coarser mesh of k-points may change the gradient by up to a quarter, or by 0.04 × 10²¹ V/m² where it is small."]}, "run_times": {"this_property": ["Our DFT code, r²SCAN single point with electric field gradients (10 atoms, 1,960 k-points): 2.3 min on 4 vCPUs (Intel Xeon).", "Our DFT code, r²SCAN single point with electric field gradients on a coarser k-mesh as a check (10 atoms, 968 k-points): 76 s on 4 vCPUs (Intel Xeon).", "Our DFT code, r²SCAN single point (10 atoms, 432 k-points): 35 s on 4 vCPUs (AMD EPYC).", "Together these used 17 vCPU-minutes."]}}